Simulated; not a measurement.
{"material": "amorphous SiO₂/largely crystalline HfO₂ with an oxide layer of 50% Tb and 50% Tm", "family": "dipole layers between amorphous silica and largely crystalline hafnia", "design": {"dopant": "Tb", "codopant": "Tm", "share": 50}, "added_cations_1e14_per_cm2": {"Tb": 3.63, "Tm": 3.63}, "method": "Learned potentials made this structure. NEP89 quenched the two films, and PET-MAD relaxed them, and then, with every mass set to 25 u, melted the middle of the stack at 5000 K, held it at 3200 K for 4.5 ps, cooled it to 1400 K in 9 ps and then to 100 K, and relaxed it. r²SCAN in our DFT code at 500 eV (PAW, Γ point, dipole correction) then relaxed it for up to 12 steps, towards 0.12 eV/Å. Atoms tagged 0 stayed where the potentials put them, and those tagged 2 moved as one body. The undoped stacks' and crystalline oxides' values were calculated beforehand in our DFT code, with the same PAW files. A threshold shift is the vacuum step of a blank, which is the same stack with a layer of HfO₂, less this stack's. The learned potential is poor for open 4f shells, so it melted Y in place of Tb, and only the DFT relaxation tells the two apart. There Tb is trivalent, with its 4f electrons held in the core, so their levels are left out of the gap. The learned potential is poor for open 4f shells, so it melted Lu in place of Tm, and only the DFT relaxation tells the two apart. There Tm is trivalent, with its 4f electrons held in the core, so their levels are left out of the gap.", "check_against_measurements": "This method missed its check: for six elements, differences between mean shifts were 0.32 V off, where 0.25 was allowed and predicting no change gives 0.44. That supports a large change's direction, and not its size. The other quantities are unchecked. No measured shift was compared for Tb. No measured shift was compared for Tm.", "limits": "There is no silicon channel, gate metal or fixed charge, and the layer was put at the interface by hand. The potentials have no explicit long-range electrostatics. PET-MAD's energies favour large dipoles more than r²SCAN's do, so it probably exaggerates differences between layers. The slab's free faces can set its gap. The melt's height is fixed by an assumed volume for each oxide, which the added thickness mostly repeats.", "note": "This is one small glass. Its step scatters from glass to glass by 0.6 to 1.2 V, depending on the layer, so only the mean of many is a prediction. A state's shares are as our DFT code divides it among the atoms, and another division would give other shares.", "caution": "Some of these results are doubtful; see the notes after them.", "zero_of_the_shifts": "The blank only adds HfO₂ to HfO₂, which should shift nothing, yet its vacuum step lies 0.26 ± 0.05 V from that of the stack with no layer, for an unknown cause. So the zero of these shifts is unsure by about that much, and those from the blank were mostly more negative than the measured ones.", "threshold_shift_of_all_cells_V": {"mean": -0.295, "standard_error": 0.077, "cells": 128, "mean_from_the_stack_with_no_layer": -0.03}, "r2SCAN": {"vacuum_step_hafnia_less_silica_eV": -0.898, "slab_gap_eV": 4.053, "highest_filled_state_shares": {"O": 0.94, "Si": 0.0, "Hf": 0.04, "Tb": 0.0, "Tm": 0.01}, "lowest_empty_state_shares": {"O": 0.4, "Si": 0.0, "Hf": 0.59, "Tb": 0.0, "Tm": 0.0}, "threshold_shift_V": -0.49, "largest_force_left_eV_per_angstrom": 0.101, "dopants": {"Tb": {"effective_coordination_number": 5.3, "oxygen_bond_angstrom": 2.269, "share_of_its_oxygens_on_Si": 0.32, "share_of_its_oxygens_on_Hf": 0.73}, "Tm": {"effective_coordination_number": 4.85, "oxygen_bond_angstrom": 2.186, "share_of_its_oxygens_on_Si": 0.35, "share_of_its_oxygens_on_Hf": 0.65}}, "Si_O_Si_bridges": 42, "oxygens_on_one_Si": 12, "O_O_bonds": 0}, "structure_from_the_learned_potentials": {"cell_angstrom": [10.5, 10.5, 29.0], "elements": "O O O Si O O Si Si O O O O O O Si O O Si Si O O O Si O O Si Si Si Si O O O Si Si O O O O O O O O O Si O Si O O O O O O Si Si Si O Si O Si O Si O O Si O Si Si O O O O O O O Hf O O O Hf O O O Hf O O O O Hf Hf Hf O Hf Hf Hf O Hf Hf O Hf O Hf Hf O O O Hf Hf O O O O O Hf O O O Hf O O O Hf Hf O Hf O Hf Hf O O O O O O O O O Hf O O O O O O O O Tb Tm O O O O O Tm Tb Tb O O Tb Tm Tm O O O O", "tags": "00101011101100111000011000001111010101111000110011001100011111110000110021212221121112122211212111211121221221111212221222212111111222112222121211111111111111111111", "positions_angstrom": [[1.993, 1.491, 8.764], [4.124, 2.274, 7.367], [4.698, 9.502, 12.41], [9.264, 4.665, 5.842], [8.581, 9.295, 10.21], [5.684, 2.677, 5.335], [5.091, 9.188, 9.162], [1.604, 4.336, 10.21], [8.619, 1.324, 10.114], [8.797, 4.752, 7.397], [3.838, 7.143, 12.144], [1.218, 5.671, 9.384], [2.145, 7.383, 7.827], [10.11, 0.345, 8.519], [6.577, 6.357, 9.417], [1.42, 7.615, 16.725], [3.033, 3.656, 9.7], [0.971, 0.713, 7.756], [4.201, 2.12, 5.761], [4.209, 0.537, 5.399], [8.827, 8.846, 5.852], [0.51, 4.599, 16.47], [8.669, 10.498, 9.149], [0.707, 1.694, 6.474], [6.186, 9.282, 5.832], [2.077, 8.446, 6.594], [9.853, 7.606, 6.162], [4.667, 9.713, 6.22], [5.547, 0.276, 11.711], [2.129, 9.304, 11.985], [8.623, 7.411, 12.097], [6.615, 4.972, 8.558], [0.854, 7.152, 8.792], [9.508, 2.701, 10.498], [7.365, 2.613, 7.466], [5.886, 7.772, 8.856], [4.688, 10.034, 7.808], [3.764, 8.758, 10.016], [2.509, 3.106, 13.871], [0.136, 7.775, 10.159], [5.734, 5.96, 10.753], [10.065, 7.369, 7.788], [2.804, 2.816, 5.188], [7.881, 3.848, 8.384], [5.818, 10.284, 10.162], [7.835, 7.101, 13.506], [1.689, 9.894, 7.199], [1.978, 3.761, 7.465], [2.3, 5.652, 14.396], [8.125, 6.744, 9.706], [3.549, 8.567, 5.919], [7.71, 10.076, 7.855], [3.525, 8.651, 11.62], [2.588, 4.615, 13.195], [2.926, 2.761, 8.334], [8.186, 3.61, 5.169], [1.425, 3.113, 6.08], [6.26, 6.423, 13.26], [6.157, 4.136, 17.886], [9.683, 2.698, 12.057], [5.058, 6.06, 12.194], [8.566, 5.967, 14.424], [6.692, 3.01, 13.545], [9.03, 7.778, 10.564], [9.304, 6.249, 5.426], [7.235, 2.443, 5.844], [7.643, 9.903, 6.245], [7.726, 0.898, 5.553], [8.427, 3.734, 9.863], [1.738, 4.696, 11.803], [0.268, 4.088, 5.509], [0.856, 7.983, 5.611], [8.348, 4.799, 23.778], [9.578, 1.201, 20.214], [1.804, 3.046, 23.402], [9.462, 4.713, 20.164], [8.346, 1.3, 23.774], [0.332, 10.047, 22.017], [9.719, 8.296, 22.303], [4.391, 1.272, 20.197], [1.487, 9.648, 18.6], [0.33, 3.048, 22.015], [3.092, 6.467, 19.57], [7.587, 8.455, 14.314], [1.136, 6.72, 19.25], [3.055, 10.054, 21.819], [9.888, 0.132, 14.078], [1.804, 10.047, 23.404], [1.805, 6.546, 23.398], [7.055, 6.547, 23.406], [4.474, 8.173, 15.43], [8.344, 2.889, 19.683], [4.471, 8.299, 22.3], [3.218, 10.193, 19.635], [3.099, 8.299, 23.77], [8.041, 9.936, 19.747], [0.01, 8.134, 18.205], [3.852, 8.323, 20.145], [7.051, 3.046, 23.403], [0.427, 7.767, 13.741], [0.226, 4.898, 18.479], [3.029, 8.828, 16.64], [0.656, 1.298, 23.83], [4.298, 4.9, 20.22], [3.099, 4.796, 23.769], [9.718, 1.297, 22.303], [9.16, 10.168, 15.942], [5.907, 8.301, 23.831], [5.58, 3.046, 22.012], [9.474, 8.344, 20.099], [2.191, 9.847, 15.161], [7.241, 0.097, 15.996], [4.741, 2.617, 13.847], [3.057, 6.549, 21.814], [0.204, 1.097, 16.518], [5.583, 6.549, 22.016], [4.466, 1.296, 22.303], [0.658, 4.8, 23.828], [9.345, 10.059, 18.124], [8.306, 10.048, 21.819], [7.054, 10.047, 23.403], [9.716, 4.798, 22.303], [8.349, 8.297, 23.776], [0.304, 1.059, 18.52], [0.658, 8.294, 23.829], [1.044, 9.505, 13.628], [3.456, 3.096, 19.676], [4.795, 3.213, 18.115], [6.872, 8.48, 19.379], [6.936, 4.369, 19.32], [2.115, 4.406, 18.981], [8.305, 6.547, 21.82], [0.333, 6.547, 22.009], [5.906, 4.797, 23.827], [7.174, 1.234, 19.154], [7.101, 3.09, 17.051], [4.47, 4.797, 22.298], [5.905, 1.297, 23.829], [3.052, 3.043, 21.816], [3.097, 1.299, 23.778], [9.612, 8.334, 16.291], [8.302, 3.051, 21.819], [9.898, 2.938, 18.376], [5.585, 10.048, 22.01], [4.926, 1.091, 15.102], [8.353, 1.647, 13.243], [0.563, 2.852, 15.318], [0.429, 3.227, 9.91], [3.664, 6.94, 17.745], [5.054, 4.085, 15.216], [6.83, 0.17, 12.683], [4.74, 1.621, 11.998], [5.849, 9.616, 14.478], [7.821, 6.546, 19.594], [4.251, 5.974, 15.859], [6.132, 5.543, 17.12], [9.098, 2.948, 14.858], [5.775, 1.209, 17.246], [7.356, 4.225, 15.142], [0.124, 6.529, 15.334], [2.066, 1.59, 19.256], [4.225, 4.724, 12.708], [4.103, 10.183, 17.81], [9.377, 6.387, 18.009]]}, "structure_after_r2SCAN": {"cell_angstrom": [10.5, 10.5, 29.0], "elements": "O O O Si O O Si Si O O O O O O Si O O Si Si O O O Si O O Si Si Si Si O O O Si Si O O O O O O O O O Si O Si O O O O O O Si Si Si O Si O Si O Si O O Si O Si Si O O O O O O O Hf O O O Hf O O O Hf O O O O Hf Hf Hf O Hf Hf Hf O Hf Hf O Hf O Hf Hf O O O Hf Hf O O O O O Hf O O O Hf O O O Hf Hf O Hf O Hf Hf O O O O O O O O O Hf O O O O O O O O Tb Tm O O O O O Tm Tb Tb O O Tb Tm Tm O O O O", "tags": "00101011101100111000011000001111010101111000110011001100011111110000110021212221121112122211212111211121221221111212221222212111111222112222121211111111111111111111", "positions_angstrom": [[1.993, 1.491, 8.764], [4.124, 2.274, 7.367], [4.618, 9.411, 12.297], [9.264, 4.665, 5.842], [8.588, 9.274, 10.197], [5.684, 2.677, 5.335], [5.103, 9.098, 9.083], [1.626, 4.335, 10.171], [8.68, 1.291, 10.199], [8.797, 4.752, 7.397], [3.777, 7.054, 12.044], [1.245, 5.679, 9.374], [2.145, 7.383, 7.827], [10.11, 0.345, 8.519], [6.577, 6.338, 9.341], [1.466, 7.236, 16.485], [3.062, 3.663, 9.682], [0.971, 0.713, 7.756], [4.201, 2.12, 5.761], [4.209, 0.537, 5.399], [8.827, 8.846, 5.852], [0.445, 4.243, 16.13], [8.676, 10.489, 9.155], [0.707, 1.694, 6.474], [6.186, 9.282, 5.832], [2.077, 8.446, 6.594], [9.853, 7.606, 6.162], [4.667, 9.713, 6.22], [5.532, 0.128, 11.606], [2.068, 9.211, 11.775], [8.566, 7.341, 12.019], [6.605, 4.933, 8.529], [0.854, 7.152, 8.792], [9.568, 2.722, 10.494], [7.365, 2.613, 7.466], [5.888, 7.704, 8.701], [4.688, 10.034, 7.808], [3.775, 8.64, 9.901], [2.64, 2.939, 13.678], [0.119, 7.752, 10.149], [5.758, 5.984, 10.694], [10.065, 7.369, 7.788], [2.804, 2.816, 5.188], [7.881, 3.848, 8.384], [5.876, 10.131, 10.086], [7.839, 6.986, 13.439], [1.689, 9.894, 7.199], [1.978, 3.761, 7.465], [2.391, 5.464, 14.322], [8.123, 6.735, 9.613], [3.549, 8.567, 5.919], [7.71, 10.076, 7.855], [3.479, 8.554, 11.49], [2.677, 4.473, 13.092], [2.926, 2.761, 8.334], [8.186, 3.61, 5.169], [1.425, 3.113, 6.08], [6.218, 6.474, 13.197], [6.154, 3.896, 17.78], [9.793, 2.739, 12.051], [5.051, 6.044, 12.117], [8.531, 5.768, 14.261], [6.757, 2.83, 13.338], [9.011, 7.741, 10.515], [9.304, 6.249, 5.426], [7.235, 2.443, 5.844], [7.643, 9.903, 6.245], [7.726, 0.898, 5.553], [8.437, 3.695, 9.854], [1.764, 4.641, 11.76], [0.268, 4.088, 5.509], [0.856, 7.983, 5.611], [8.324, 4.483, 23.467], [9.568, 0.888, 19.904], [1.78, 2.73, 23.091], [9.468, 4.394, 19.83], [8.322, 0.984, 23.462], [0.308, 9.732, 21.705], [9.695, 7.981, 21.992], [4.381, 0.971, 19.868], [1.508, 9.313, 18.264], [0.306, 2.733, 21.704], [3.064, 6.164, 19.301], [7.695, 8.343, 14.292], [1.116, 6.398, 18.98], [3.031, 9.738, 21.508], [9.862, -0.137, 13.795], [1.78, 9.731, 23.093], [1.781, 6.23, 23.086], [7.031, 6.231, 23.094], [4.487, 7.944, 15.225], [8.328, 2.578, 19.336], [4.446, 7.983, 21.989], [3.2, 9.888, 19.342], [3.075, 7.983, 23.459], [8.032, 9.611, 19.446], [0.02, 7.818, 17.919], [3.831, 8.019, 19.864], [7.027, 2.731, 23.091], [0.477, 7.417, 13.417], [0.217, 4.574, 18.158], [2.993, 8.536, 16.412], [0.632, 0.982, 23.519], [4.244, 4.585, 19.926], [3.075, 4.481, 23.457], [9.694, 0.981, 21.992], [9.07, 9.822, 15.646], [5.883, 7.985, 23.519], [5.556, 2.73, 21.701], [9.457, 8.022, 19.792], [2.182, 9.535, 14.913], [7.179, -0.164, 15.885], [4.815, 2.44, 13.69], [3.033, 6.233, 21.503], [0.186, 0.735, 16.221], [5.559, 6.233, 21.705], [4.442, 0.981, 21.991], [0.634, 4.484, 23.517], [9.326, 9.724, 17.821], [8.282, 9.732, 21.508], [7.03, 9.732, 23.091], [9.692, 4.482, 21.992], [8.325, 7.981, 23.465], [0.279, 0.726, 18.211], [0.634, 7.979, 23.518], [0.989, 9.196, 13.42], [3.399, 2.788, 19.385], [4.782, 2.974, 17.861], [6.847, 8.185, 19.063], [6.872, 4.068, 19.247], [2.108, 4.087, 18.616], [8.281, 6.232, 21.509], [0.309, 6.231, 21.697], [5.882, 4.481, 23.516], [7.156, 0.907, 18.933], [7.2, 2.871, 17.033], [4.446, 4.481, 21.987], [5.88, 0.981, 23.518], [3.028, 2.727, 21.504], [3.073, 0.983, 23.467], [9.761, 8.068, 15.967], [8.278, 2.735, 21.507], [9.928, 2.604, 18.069], [5.561, 9.732, 21.698], [4.934, 0.895, 14.902], [8.374, 1.418, 12.946], [0.53, 2.471, 15.01], [0.447, 3.244, 9.836], [3.698, 6.667, 17.518], [5.217, 3.831, 15.108], [6.797, -0.065, 12.58], [4.787, 1.513, 11.813], [5.822, 9.422, 14.358], [7.797, 6.234, 19.254], [4.366, 5.764, 15.675], [6.211, 5.333, 17.07], [9.02, 2.509, 14.734], [5.735, 0.947, 17.114], [7.464, 3.932, 15.029], [0.216, 6.222, 15.073], [2.036, 1.253, 18.974], [4.303, 4.664, 12.624], [4.1, 9.889, 17.536], [9.39, 6.076, 17.655]]}, "notes_on_the_results": {"known_limit": "Where our DFT code holds a lanthanide's 4f shell in the core, it uses pslibrary's PAW files with an added f projector. That projector was set by agreement with VASP, so a repeat in VASP isn't wholly independent. "}, "run_times": ["melt and quench of 2 cells with the learned potential PET-MAD, 64 runs (164 atoms): 1,967 to 5,433 s each on 4 vCPUs (AMD EPYC, Intel Xeon).", "r²SCAN relaxation in our DFT code, 128 runs (164 atoms): 155 to 978 s each on 16 vCPUs (AMD EPYC, Intel Xeon).", "HSE06 single point in our DFT code, 4 runs (164 atoms): 608 to 1,750 s each on 16 vCPUs (AMD EPYC, Intel Xeon)."]}